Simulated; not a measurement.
{"material": "amorphous Si₀.₆Lu₀.₄O₁.₈ on 4H-SiC", "family": "amorphous insulators on GaN and silicon carbide", "design": {"channel": "4H-SiC", "host": "Si", "guest": "Lu", "share": 0.4, "nitrogen": 0}, "what": "one periodic stack of amorphous Si₀.₆Lu₀.₄O₁.₈ and 4H-SiC(0001), with two interfaces", "formula": "Lu14C120H24O75Si141", "method": "Quenched from the melt with the learned potential PET-MAD, and partly relaxed in r²SCAN with the channel's inner planes held. The barriers use this stack's line-up, HSE06 edges for the channel, and dielectric-dependent PBE0 edges for the vibrating glass. The channel is two mirrored halves, whose backs are capped with hydrogen and face each other across a gap.", "check_against_measurements": {"summary": "Barriers for holes were compared with 18 photoemission values from three groups, mostly of simple oxides on GaN. A change of insulator within one group's values was 0.63 eV off, against 1.03 eV for predicting no change, but among the metal oxides alone it was hardly better than predicting no change. Barriers for electrons failed the same check (1.6 eV off, no better than no change), and oxynitrides, the interface's own dipole and the other properties are unchecked.", "properties": {"barrier for holes": {"bar": "missed, with an error in a change of 0.63 eV, where 0.5 was allowed and predicting no change gives 1.03", "least_change_taken_as_resolved": "0.65 eV"}}, "failed": {"barrier for electrons": "an error in a change of 1.63 eV, against a bar of 0.50 and 1.60 for predicting no change"}}, "caveats": ["The hybrid's gaps of these glasses can miss those of real films by about 2 eV either way. Silica's is 9.9 eV against a measured 8.9 (Afanas'ev and Stesmans, 2000), and MgO's barriers on GaN are 2.3 eV for holes and 0.1 for electrons, against a measured 1.2 and 2.8 (Supardan and colleagues, 2019)."], "caution": "Some of these results are doubtful; see the notes after them.", "against_photoemission": "This very pair wasn't compared. In the check's SiO₂ on 4H-SiC, the insulator's conduction edge over the channel's valence edge is 0.13 eV above one group's measured value, and the barrier for holes is 0.88 eV above one group's measured value. This design may miss by another amount.", "quench_ps": 13.8, "barriers_ev": {"electrons": 2.286, "holes": 2.108}, "r2scan_gap_at_one_k_point_ev": 0.955, "largest_force_left_ev_angstrom": 0.085, "structure_from_learned_potential": {"lattice_angstrom": [[9.228, 5.328, 0.0], [-9.228, 5.328, 0.0], [0.0, 0.0, 45.41]], "sites_fractional": [["Si", 0.0068, 0.5137, 0.6061], ["Si", 0.1672, 0.8384, 0.604], ["Si", 0.995, 0.0015, 0.6052], ["Si", 0.1665, 0.3364, 0.5959], ["Si", 0.3362, 0.6729, 0.6017], ["Si", 0.3312, 0.1712, 0.6028], ["Si", 0.5006, 0.4993, 0.6025], ["Si", 0.6623, 0.832, 0.6023], ["Si", 0.5013, 0.0102, 0.6029], ["Si", 0.6679, 0.3357, 0.6029], ["Si", 0.8298, 0.6714, 0.6042], ["Si", 0.8309, 0.1664, 0.6039], ["C", 0.1689, 0.6726, 0.5897], ["C", 0.3315, 0.0034, 0.5897], ["C", 0.1619, 0.1673, 0.589], ["C", 0.3337, 0.5032, 0.5888], ["C", 0.5005, 0.8403, 0.5891], ["C", 0.5006, 0.3339, 0.5889], ["C", 0.6647, 0.6679, 0.5887], ["C", 0.8306, 0.9996, 0.5898], ["C", 0.6689, 0.171, 0.5887], ["C", 0.8362, 0.5052, 0.5913], ["C", 0.9995, 0.8369, 0.5906], ["C", 0.9996, 0.34, 0.5917], ["Si", 0.1666, 0.668, 0.548], ["Si", 0.3329, 0.0002, 0.5481], ["Si", 0.1655, 0.166, 0.5472], ["Si", 0.3338, 0.5006, 0.5469], ["Si", 0.5004, 0.8353, 0.5477], ["Si", 0.5006, 0.3332, 0.5477], ["Si", 0.667, 0.667, 0.5477], ["Si", 0.8325, 0.9992, 0.5482], ["Si", 0.6666, 0.1669, 0.5477], ["Si", 0.8342, 0.5013, 0.5487], ["Si", 0.9997, 0.8339, 0.5486], ["Si", 0.9992, 0.3348, 0.5479], ["C", 0.1667, 0.5, 0.5343], ["C", 0.3333, 0.8333, 0.5343], ["C", 0.1667, 1.0, 0.5343], ["C", 0.3333, 0.3333, 0.5343], ["C", 0.5, 0.6667, 0.5343], ["C", 0.5, 0.1667, 0.5343], ["C", 0.6667, 0.5, 0.5343], ["C", 0.8333, 0.8333, 0.5343], ["C", 0.6667, 1.0, 0.5343], ["C", 0.8333, 0.3333, 0.5343], ["C", 0.0, 0.6667, 0.5343], ["C", 0.0, 0.1667, 0.5343], ["Si", 0.1667, 0.5, 0.4926], ["Si", 0.3333, 0.8333, 0.4926], ["Si", 0.1667, 1.0, 0.4926], ["Si", 0.3333, 0.3333, 0.4926], ["Si", 0.5, 0.6667, 0.4926], ["Si", 0.5, 0.1667, 0.4926], ["Si", 0.6667, 0.5, 0.4926], ["Si", 0.8333, 0.8333, 0.4926], ["Si", 0.6667, 1.0, 0.4926], ["Si", 0.8333, 0.3333, 0.4926], ["Si", 0.0, 0.6667, 0.4926], ["Si", 0.0, 0.1667, 0.4926], ["C", 0.1667, 0.6667, 0.4787], ["C", 0.3333, 0.0, 0.4787], ["C", 0.1667, 0.1667, 0.4787], ["C", 0.3333, 0.5, 0.4787], ["C", 0.5, 0.8333, 0.4787], ["C", 0.5, 0.3333, 0.4787], ["C", 0.6667, 0.6667, 0.4787], ["C", 0.8333, 0.0, 0.4787], ["C", 0.6667, 0.1667, 0.4787], ["C", 0.8333, 0.5, 0.4787], ["C", 0.0, 0.8333, 0.4787], ["C", 0.0, 0.3333, 0.4787], ["Si", 0.1667, 0.6667, 0.4371], ["Si", 0.3333, 0.0, 0.4371], ["Si", 0.1667, 0.1667, 0.4371], ["Si", 0.3333, 0.5, 0.4371], ["Si", 0.5, 0.8333, 0.4371], ["Si", 0.5, 0.3333, 0.4371], ["Si", 0.6667, 0.6667, 0.4371], ["Si", 0.8333, 0.0, 0.4371], ["Si", 0.6667, 0.1667, 0.4371], ["Si", 0.8333, 0.5, 0.4371], ["Si", 0.0, 0.8333, 0.4371], ["Si", 0.0, 0.3333, 0.4371], ["C", 1.0, 0.5, 0.4234], ["C", 0.1667, 0.8333, 0.4234], ["C", 0.0, 0.0, 0.4234], ["C", 0.1667, 0.3333, 0.4234], ["C", 0.3333, 0.6667, 0.4234], ["C", 0.3333, 0.1667, 0.4234], ["C", 0.5, 0.5, 0.4234], ["C", 0.6667, 0.8333, 0.4234], ["C", 0.5, 1.0, 0.4234], ["C", 0.6667, 0.3333, 0.4234], ["C", 0.8333, 0.6667, 0.4234], ["C", 0.8333, 0.1667, 0.4234], ["Si", 1.0, 0.5, 0.3817], ["Si", 0.1667, 0.8333, 0.3817], ["Si", 0.0, 0.0, 0.3817], ["Si", 0.1667, 0.3333, 0.3817], ["Si", 0.3333, 0.6667, 0.3817], ["Si", 0.3333, 0.1667, 0.3817], ["Si", 0.5, 0.5, 0.3817], ["Si", 0.6667, 0.8333, 0.3817], ["Si", 0.5, 1.0, 0.3817], ["Si", 0.6667, 0.3333, 0.3817], ["Si", 0.8333, 0.6667, 0.3817], ["Si", 0.8333, 0.1667, 0.3817], ["C", 0.1667, 0.6667, 0.3678], ["C", 0.3333, 0.0, 0.3678], ["C", 0.1667, 0.1667, 0.3678], ["C", 0.3333, 0.5, 0.3678], ["C", 0.5, 0.8333, 0.3678], ["C", 0.5, 0.3333, 0.3678], ["C", 0.6667, 0.6667, 0.3678], ["C", 0.8333, 0.0, 0.3678], ["C", 0.6667, 0.1667, 0.3678], ["C", 0.8333, 0.5, 0.3678], ["C", 0.0, 0.8333, 0.3678], ["C", 0.0, 0.3333, 0.3678], ["H", 0.1667, 0.6667, 0.3442], ["H", 0.3333, 0.0, 0.3442], ["H", 0.1667, 0.1667, 0.3442], ["H", 0.3333, 0.5, 0.3442], ["H", 0.5, 0.8333, 0.3442], ["H", 0.5, 0.3333, 0.3442], ["H", 0.6667, 0.6667, 0.3442], ["H", 0.8333, 0.0, 0.3442], ["H", 0.6667, 0.1667, 0.3442], ["H", 0.8333, 0.5, 0.3442], ["H", 0.0, 0.8333, 0.3442], ["H", 0.0, 0.3333, 0.3442], ["Si", 0.0014, 0.5038, 0.0], ["Si", 0.1663, 0.8319, 0.0001], ["Si", 0.0046, 0.0042, 0.9995], ["Si", 0.1653, 0.3324, 0.9981], ["Si", 0.3288, 0.6659, 0.9997], ["Si", 0.3398, 0.1686, 0.9991], ["Si", 0.4976, 0.5018, 0.9998], ["Si", 0.6661, 0.8333, 0.9998], ["Si", 0.5004, 0.998, 0.0028], ["Si", 0.669, 0.336, 0.0018], ["Si", 0.8337, 0.6767, 0.9979], ["Si", 0.8295, 0.1674, 0.0003], ["C", 0.166, 0.6672, 0.0152], ["C", 0.3329, 0.9996, 0.0137], ["C", 0.1721, 0.1696, 0.0131], ["C", 0.3304, 0.5, 0.0131], ["C", 0.4986, 0.83, 0.0138], ["C", 0.5018, 0.3365, 0.0137], ["C", 0.6659, 0.6677, 0.0137], ["C", 0.8336, 0.0023, 0.0131], ["C", 0.667, 0.1678, 0.0156], ["C", 0.8347, 0.507, 0.0124], ["C", 0.0012, 0.836, 0.0133], ["C", 0.9975, 0.3334, 0.0128], ["Si", 0.1665, 0.6666, 0.0559], ["Si", 0.3326, 0.9999, 0.0555], ["Si", 0.168, 0.1673, 0.0549], ["Si", 0.3325, 0.4998, 0.055], ["Si", 0.4995, 0.832, 0.0556], ["Si", 0.4998, 0.3339, 0.0554], ["Si", 0.6667, 0.6668, 0.0552], ["Si", 0.8334, 0.0006, 0.0552], ["Si", 0.6673, 0.1669, 0.0564], ["Si", 0.8339, 0.5022, 0.055], ["Si", 0.0001, 0.8335, 0.0551], ["Si", 0.9996, 0.3332, 0.055], ["C", 0.1667, 0.5, 0.0692], ["C", 0.3333, 0.8333, 0.0692], ["C", 0.1667, 1.0, 0.0692], ["C", 0.3333, 0.3333, 0.0692], ["C", 0.5, 0.6667, 0.0692], ["C", 0.5, 0.1667, 0.0692], ["C", 0.6667, 0.5, 0.0692], ["C", 0.8333, 0.8333, 0.0692], ["C", 0.6667, 1.0, 0.0692], ["C", 0.8333, 0.3333, 0.0692], ["C", 0.0, 0.6667, 0.0692], ["C", 0.0, 0.1667, 0.0692], ["Si", 0.1667, 0.5, 0.1109], ["Si", 0.3333, 0.8333, 0.1109], ["Si", 0.1667, 1.0, 0.1109], ["Si", 0.3333, 0.3333, 0.1109], ["Si", 0.5, 0.6667, 0.1109], ["Si", 0.5, 0.1667, 0.1109], ["Si", 0.6667, 0.5, 0.1109], ["Si", 0.8333, 0.8333, 0.1109], ["Si", 0.6667, 1.0, 0.1109], ["Si", 0.8333, 0.3333, 0.1109], ["Si", 0.0, 0.6667, 0.1109], ["Si", 0.0, 0.1667, 0.1109], ["C", 0.1667, 0.6667, 0.1248], ["C", 0.3333, 0.0, 0.1248], ["C", 0.1667, 0.1667, 0.1248], ["C", 0.3333, 0.5, 0.1248], ["C", 0.5, 0.8333, 0.1248], ["C", 0.5, 0.3333, 0.1248], ["C", 0.6667, 0.6667, 0.1248], ["C", 0.8333, 0.0, 0.1248], ["C", 0.6667, 0.1667, 0.1248], ["C", 0.8333, 0.5, 0.1248], ["C", 0.0, 0.8333, 0.1248], ["C", 0.0, 0.3333, 0.1248], ["Si", 0.1667, 0.6667, 0.1664], ["Si", 0.3333, 0.0, 0.1664], ["Si", 0.1667, 0.1667, 0.1664], ["Si", 0.3333, 0.5, 0.1664], ["Si", 0.5, 0.8333, 0.1664], ["Si", 0.5, 0.3333, 0.1664], ["Si", 0.6667, 0.6667, 0.1664], ["Si", 0.8333, 0.0, 0.1664], ["Si", 0.6667, 0.1667, 0.1664], ["Si", 0.8333, 0.5, 0.1664], ["Si", 0.0, 0.8333, 0.1664], ["Si", 0.0, 0.3333, 0.1664], ["C", 1.0, 0.5, 0.1801], ["C", 0.1667, 0.8333, 0.1801], ["C", 0.0, 0.0, 0.1801], ["C", 0.1667, 0.3333, 0.1801], ["C", 0.3333, 0.6667, 0.1801], ["C", 0.3333, 0.1667, 0.1801], ["C", 0.5, 0.5, 0.1801], ["C", 0.6667, 0.8333, 0.1801], ["C", 0.5, 1.0, 0.1801], ["C", 0.6667, 0.3333, 0.1801], ["C", 0.8333, 0.6667, 0.1801], ["C", 0.8333, 0.1667, 0.1801], ["Si", 1.0, 0.5, 0.2218], ["Si", 0.1667, 0.8333, 0.2218], ["Si", 0.0, 0.0, 0.2218], ["Si", 0.1667, 0.3333, 0.2218], ["Si", 0.3333, 0.6667, 0.2218], ["Si", 0.3333, 0.1667, 0.2218], ["Si", 0.5, 0.5, 0.2218], ["Si", 0.6667, 0.8333, 0.2218], ["Si", 0.5, 1.0, 0.2218], ["Si", 0.6667, 0.3333, 0.2218], ["Si", 0.8333, 0.6667, 0.2218], ["Si", 0.8333, 0.1667, 0.2218], ["C", 0.1667, 0.6667, 0.2357], ["C", 0.3333, 0.0, 0.2357], ["C", 0.1667, 0.1667, 0.2357], ["C", 0.3333, 0.5, 0.2357], ["C", 0.5, 0.8333, 0.2357], ["C", 0.5, 0.3333, 0.2357], ["C", 0.6667, 0.6667, 0.2357], ["C", 0.8333, 0.0, 0.2357], ["C", 0.6667, 0.1667, 0.2357], ["C", 0.8333, 0.5, 0.2357], ["C", 0.0, 0.8333, 0.2357], ["C", 0.0, 0.3333, 0.2357], ["H", 0.1667, 0.6667, 0.2592], ["H", 0.3333, 0.0, 0.2592], ["H", 0.1667, 0.1667, 0.2592], ["H", 0.3333, 0.5, 0.2592], ["H", 0.5, 0.8333, 0.2592], ["H", 0.5, 0.3333, 0.2592], ["H", 0.6667, 0.6667, 0.2592], ["H", 0.8333, 0.0, 0.2592], ["H", 0.6667, 0.1667, 0.2592], ["H", 0.8333, 0.5, 0.2592], ["H", 0.0, 0.8333, 0.2592], ["H", 0.0, 0.3333, 0.2592], ["O", 0.058, 0.7017, 0.8644], ["Si", 0.4915, 0.0142, 0.7622], ["Si", 0.6462, 0.1599, 0.9528], ["Si", 0.497, 0.503, 0.9285], ["Lu", 0.4084, 0.977, 0.6999], ["Lu", 0.6201, 0.9289, 0.8234], ["O", 0.0034, 0.0087, 0.9643], ["Lu", 0.8479, 0.1685, 0.7568], ["O", 0.1666, 0.8116, 0.9641], ["O", 0.1965, 0.2498, 0.6855], ["O", 0.4293, 0.1908, 0.8148], ["Si", 0.4878, 0.7214, 0.6594], ["Si", 0.0584, 0.8346, 0.8493], ["O", 0.5604, 0.1525, 0.9227], ["O", 0.0816, 0.2177, 0.7409], ["O", 0.8285, 0.1623, 0.6387], ["O", 0.5906, 0.527, 0.7774], ["O", 0.2037, 0.1033, 0.7719], ["O", 0.3703, 0.3605, 0.7276], ["O", 0.804, 0.1648, 0.961], ["Si", 0.2065, 0.3262, 0.7171], ["O", 0.4893, 0.5037, 0.9643], ["O", 0.9703, 0.435, 0.8816], ["O", 0.1872, 0.4637, 0.7153], ["O", 0.6406, 0.7763, 0.8537], ["O", 0.4491, 0.5956, 0.683], ["O", 0.5221, 0.8543, 0.6819], ["O", 0.1501, 0.6645, 0.9155], ["O", 0.5065, 0.3601, 0.9197], ["O", 0.3125, 0.1731, 0.6374], ["Lu", 0.4639, 0.3966, 0.6788], ["O", 0.9757, 0.692, 0.6828], ["O", 0.6843, 0.5252, 0.6885], ["Lu", 0.8574, 0.9464, 0.8708], ["O", 0.8307, 0.7059, 0.9621], ["O", 0.0356, 0.5498, 0.6418], ["Lu", 0.8215, 0.3104, 0.8502], ["O", 0.0822, 0.9608, 0.8729], ["O", 0.493, 0.4976, 0.6371], ["O", 0.9683, 0.1395, 0.7907], ["O", 0.5039, 0.1534, 0.7451], ["O", 0.8388, 0.9161, 0.9173], ["O", 0.6365, 0.0453, 0.7796], ["Si", 0.7968, 0.8544, 0.7243], ["O", 0.6496, 0.6492, 0.9195], ["Si", 0.2906, 0.5204, 0.7924], ["Si", 0.4824, 0.291, 0.8472], ["O", 0.7941, 0.0863, 0.849], ["O", 0.4376, 0.8836, 0.7384], ["Si", 0.8149, 0.667, 0.6756], ["O", 0.2058, 0.9593, 0.7104], ["O", 0.1664, 0.8354, 0.6408], ["O", 0.8178, 0.6773, 0.6395], ["O", 0.0231, 0.6671, 0.7716], ["O", 0.814, 0.8145, 0.6892], ["O", 0.399, 0.595, 0.8187], ["Lu", 0.1146, 0.8773, 0.7542], ["O", 0.8992, 0.7975, 0.838], ["O", 0.4515, 0.9638, 0.8353], ["Si", 0.1622, 0.6664, 0.9502], ["O", 0.6716, 0.831, 0.9638], ["O", 0.3747, 0.5017, 0.9087], ["Si", 0.1999, 0.1209, 0.8862], ["O", 0.3208, 0.2175, 0.8621], ["Si", 0.5755, 0.665, 0.7672], ["Lu", 0.7565, 0.0094, 0.6728], ["Si", 0.5907, 0.1858, 0.6606], ["Lu", 0.3633, 0.6674, 0.7178], ["Si", 0.4323, 0.1949, 0.9302], ["O", 0.8873, 0.4524, 0.8141], ["O", 0.0843, 0.1707, 0.8943], ["Lu", 0.9957, 0.1563, 0.9368], ["O", 0.1492, 0.3202, 0.9629], ["O", 0.5236, 0.0092, 0.9673], ["Lu", 0.1653, 0.0499, 0.6711], ["O", 0.6681, 0.143, 0.6856], ["O", 0.4605, 0.1849, 0.6798], ["O", 0.6302, 0.7305, 0.7342], ["O", 0.6606, 0.7881, 0.7917], ["O", 0.2586, 0.3513, 0.7869], ["O", 0.6735, 0.314, 0.9661], ["O", 0.1822, 0.9228, 0.8248], ["Si", 0.9812, 0.5077, 0.7836], ["O", 0.2863, 0.0924, 0.9118], ["O", 0.5089, 0.0374, 0.6387], ["Si", 0.7591, 0.7822, 0.941], ["Si", 0.3536, 0.0081, 0.8173], ["O", 0.6405, 0.8152, 0.6389], ["Lu", 0.689, 0.6466, 0.8224], ["Si", 0.1071, 0.597, 0.8821], ["O", 0.9171, 0.8618, 0.7453], ["Si", 0.1204, 0.1936, 0.7754], ["O", 0.2483, 0.6183, 0.8659], ["O", 0.6657, 0.3264, 0.639], ["O", 0.9909, 0.0034, 0.6407], ["O", 0.1431, 0.5199, 0.7897], ["O", 0.3519, 0.6775, 0.6372], ["O", 0.8012, 0.0088, 0.7196], ["Lu", 0.4365, 0.293, 0.7664], ["O", 0.368, 0.1715, 0.9636], ["O", 0.3068, 0.6675, 0.9637], ["O", 0.2383, 0.7316, 0.6869], ["O", 0.5271, 0.4592, 0.8436], ["Lu", 0.4207, 0.5883, 0.8664], ["O", 0.6146, 0.2767, 0.8586], ["O", 0.3462, 0.9554, 0.7829], ["Si", 0.107, 0.6927, 0.6647], ["O", 0.8986, 0.3775, 0.7597], ["O", 0.4002, 0.612, 0.7635], ["O", 0.0193, 0.5233, 0.9641]]}, "structure_after_r2scan": {"lattice_angstrom": [[9.228, 5.328, 0.0], [-9.228, 5.328, 0.0], [0.0, 0.0, 45.41]], "sites_fractional": [["Si", 0.0058, 0.5077, 0.6057], ["Si", 0.1659, 0.8329, 0.6045], ["Si", 0.9945, 0.9963, 0.6054], ["Si", 0.1659, 0.3325, 0.5964], ["Si", 0.3353, 0.6681, 0.6021], ["Si", 0.3326, 0.1724, 0.6035], ["Si", 0.5022, 0.5028, 0.6025], ["Si", 0.6634, 0.8288, 0.602], ["Si", 0.5004, 0.0035, 0.603], ["Si", 0.667, 0.3299, 0.6037], ["Si", 0.8298, 0.6656, 0.604], ["Si", 0.8302, 0.1615, 0.6045], ["C", 0.1688, 0.6691, 0.5898], ["C", 0.331, 0.0016, 0.5906], ["C", 0.162, 0.1639, 0.5893], ["C", 0.3329, 0.4994, 0.5885], ["C", 0.4998, 0.8357, 0.5891], ["C", 0.5022, 0.3353, 0.5899], ["C", 0.6668, 0.6662, 0.5882], ["C", 0.8313, 0.9969, 0.5898], ["C", 0.6676, 0.1666, 0.5889], ["C", 0.8347, 0.4994, 0.5913], ["C", 0.9993, 0.8322, 0.5907], ["C", 0.9988, 0.3355, 0.5915], ["Si", 0.1668, 0.6676, 0.5482], ["Si", 0.3327, 1.0, 0.5486], ["Si", 0.1654, 0.1653, 0.5474], ["Si", 0.3335, 0.4999, 0.5469], ["Si", 0.5001, 0.8346, 0.5478], ["Si", 0.501, 0.3337, 0.5482], ["Si", 0.6674, 0.6666, 0.5476], ["Si", 0.8326, 0.9987, 0.5484], ["Si", 0.6666, 0.1662, 0.548], ["Si", 0.8338, 0.5, 0.5489], ["Si", 0.9996, 0.8331, 0.5488], ["Si", 0.999, 0.3338, 0.548], ["C", 0.1667, 0.5, 0.5343], ["C", 0.3333, 0.8333, 0.5343], ["C", 0.1667, 1.0, 0.5343], ["C", 0.3333, 0.3333, 0.5343], ["C", 0.5, 0.6667, 0.5343], ["C", 0.5, 0.1667, 0.5343], ["C", 0.6667, 0.5, 0.5343], ["C", 0.8333, 0.8333, 0.5343], ["C", 0.6667, 1.0, 0.5343], ["C", 0.8333, 0.3333, 0.5343], ["C", 0.0, 0.6667, 0.5343], ["C", 0.0, 0.1667, 0.5343], ["Si", 0.1667, 0.5, 0.4926], ["Si", 0.3333, 0.8333, 0.4926], ["Si", 0.1667, 1.0, 0.4926], ["Si", 0.3333, 0.3333, 0.4926], ["Si", 0.5, 0.6667, 0.4926], ["Si", 0.5, 0.1667, 0.4926], ["Si", 0.6667, 0.5, 0.4926], ["Si", 0.8333, 0.8333, 0.4926], ["Si", 0.6667, 1.0, 0.4926], ["Si", 0.8333, 0.3333, 0.4926], ["Si", 0.0, 0.6667, 0.4926], ["Si", 0.0, 0.1667, 0.4926], ["C", 0.1667, 0.6667, 0.4787], ["C", 0.3333, 0.0, 0.4787], ["C", 0.1667, 0.1667, 0.4787], ["C", 0.3333, 0.5, 0.4787], ["C", 0.5, 0.8333, 0.4787], ["C", 0.5, 0.3333, 0.4787], ["C", 0.6667, 0.6667, 0.4787], ["C", 0.8333, 0.0, 0.4787], ["C", 0.6667, 0.1667, 0.4787], ["C", 0.8333, 0.5, 0.4787], ["C", 0.0, 0.8333, 0.4787], ["C", 0.0, 0.3333, 0.4787], ["Si", 0.1667, 0.6667, 0.4371], ["Si", 0.3333, 0.0, 0.4371], ["Si", 0.1667, 0.1667, 0.4371], ["Si", 0.3333, 0.5, 0.4371], ["Si", 0.5, 0.8333, 0.4371], ["Si", 0.5, 0.3333, 0.4371], ["Si", 0.6667, 0.6667, 0.4371], ["Si", 0.8333, 0.0, 0.4371], ["Si", 0.6667, 0.1667, 0.4371], ["Si", 0.8333, 0.5, 0.4371], ["Si", 0.0, 0.8333, 0.4371], ["Si", 0.0, 0.3333, 0.4371], ["C", 1.0, 0.5, 0.4234], ["C", 0.1667, 0.8333, 0.4234], ["C", 0.0, 0.0, 0.4234], ["C", 0.1667, 0.3333, 0.4234], ["C", 0.3333, 0.6667, 0.4234], ["C", 0.3333, 0.1667, 0.4234], ["C", 0.5, 0.5, 0.4234], ["C", 0.6667, 0.8333, 0.4234], ["C", 0.5, 1.0, 0.4234], ["C", 0.6667, 0.3333, 0.4234], ["C", 0.8333, 0.6667, 0.4234], ["C", 0.8333, 0.1667, 0.4234], ["Si", 1.0, 0.5, 0.3817], ["Si", 0.1667, 0.8333, 0.3817], ["Si", 0.0, 0.0, 0.3817], ["Si", 0.1667, 0.3333, 0.3817], ["Si", 0.3333, 0.6667, 0.3817], ["Si", 0.3333, 0.1667, 0.3817], ["Si", 0.5, 0.5, 0.3817], ["Si", 0.6667, 0.8333, 0.3817], ["Si", 0.5, 1.0, 0.3817], ["Si", 0.6667, 0.3333, 0.3817], ["Si", 0.8333, 0.6667, 0.3817], ["Si", 0.8333, 0.1667, 0.3817], ["C", 0.1667, 0.6667, 0.3678], ["C", 0.3333, 0.0, 0.3678], ["C", 0.1667, 0.1667, 0.3678], ["C", 0.3333, 0.5, 0.3678], ["C", 0.5, 0.8333, 0.3678], ["C", 0.5, 0.3333, 0.3678], ["C", 0.6667, 0.6667, 0.3678], ["C", 0.8333, 0.0, 0.3678], ["C", 0.6667, 0.1667, 0.3678], ["C", 0.8333, 0.5, 0.3678], ["C", 0.0, 0.8333, 0.3678], ["C", 0.0, 0.3333, 0.3678], ["H", 0.1667, 0.6667, 0.3442], ["H", 0.3333, 0.0, 0.3442], ["H", 0.1667, 0.1667, 0.3442], ["H", 0.3333, 0.5, 0.3442], ["H", 0.5, 0.8333, 0.3442], ["H", 0.5, 0.3333, 0.3442], ["H", 0.6667, 0.6667, 0.3442], ["H", 0.8333, 0.0, 0.3442], ["H", 0.6667, 0.1667, 0.3442], ["H", 0.8333, 0.5, 0.3442], ["H", 0.0, 0.8333, 0.3442], ["H", 0.0, 0.3333, 0.3442], ["Si", 0.0011, 0.5019, 0.0005], ["Si", 0.166, 0.8299, 0.0002], ["Si", 0.0042, 0.0023, 0.9997], ["Si", 0.165, 0.3304, 0.9983], ["Si", 0.3292, 0.6644, 0.0002], ["Si", 0.3401, 0.1666, 0.9993], ["Si", 0.497, 0.4991, 1.0], ["Si", 0.6657, 0.8311, 0.0], ["Si", 0.5004, 0.9964, 0.003], ["Si", 0.6689, 0.3337, 0.002], ["Si", 0.8327, 0.6738, 0.9983], ["Si", 0.8305, 0.1655, 0.0006], ["C", 0.1659, 0.6657, 0.0154], ["C", 0.3327, 0.9977, 0.0138], ["C", 0.1721, 0.1678, 0.0131], ["C", 0.3305, 0.4983, 0.0132], ["C", 0.4988, 0.8288, 0.0141], ["C", 0.5019, 0.3347, 0.0139], ["C", 0.665, 0.6654, 0.0138], ["C", 0.8334, 0.0002, 0.0133], ["C", 0.6674, 0.1662, 0.0158], ["C", 0.8343, 0.5049, 0.0126], ["C", 0.001, 0.8341, 0.0133], ["C", 0.9978, 0.332, 0.0131], ["Si", 0.1665, 0.6664, 0.0559], ["Si", 0.3324, 0.9994, 0.0554], ["Si", 0.1682, 0.167, 0.0548], ["Si", 0.3323, 0.4994, 0.0549], ["Si", 0.4995, 0.8316, 0.0556], ["Si", 0.4999, 0.3336, 0.0554], ["Si", 0.6664, 0.6662, 0.0552], ["Si", 0.8333, 0.0003, 0.0551], ["Si", 0.6674, 0.1666, 0.0564], ["Si", 0.8337, 0.5018, 0.055], ["Si", 0.0001, 0.8332, 0.055], ["Si", 0.9995, 0.3329, 0.055], ["C", 0.1667, 0.5, 0.0692], ["C", 0.3333, 0.8333, 0.0692], ["C", 0.1667, 1.0, 0.0692], ["C", 0.3333, 0.3333, 0.0692], ["C", 0.5, 0.6667, 0.0692], ["C", 0.5, 0.1667, 0.0692], ["C", 0.6667, 0.5, 0.0692], ["C", 0.8333, 0.8333, 0.0692], ["C", 0.6667, 1.0, 0.0692], ["C", 0.8333, 0.3333, 0.0692], ["C", 0.0, 0.6667, 0.0692], ["C", 0.0, 0.1667, 0.0692], ["Si", 0.1667, 0.5, 0.1109], ["Si", 0.3333, 0.8333, 0.1109], ["Si", 0.1667, 1.0, 0.1109], ["Si", 0.3333, 0.3333, 0.1109], ["Si", 0.5, 0.6667, 0.1109], ["Si", 0.5, 0.1667, 0.1109], ["Si", 0.6667, 0.5, 0.1109], ["Si", 0.8333, 0.8333, 0.1109], ["Si", 0.6667, 1.0, 0.1109], ["Si", 0.8333, 0.3333, 0.1109], ["Si", 0.0, 0.6667, 0.1109], ["Si", 0.0, 0.1667, 0.1109], ["C", 0.1667, 0.6667, 0.1248], ["C", 0.3333, 0.0, 0.1248], ["C", 0.1667, 0.1667, 0.1248], ["C", 0.3333, 0.5, 0.1248], ["C", 0.5, 0.8333, 0.1248], ["C", 0.5, 0.3333, 0.1248], ["C", 0.6667, 0.6667, 0.1248], ["C", 0.8333, 0.0, 0.1248], ["C", 0.6667, 0.1667, 0.1248], ["C", 0.8333, 0.5, 0.1248], ["C", 0.0, 0.8333, 0.1248], ["C", 0.0, 0.3333, 0.1248], ["Si", 0.1667, 0.6667, 0.1664], ["Si", 0.3333, 0.0, 0.1664], ["Si", 0.1667, 0.1667, 0.1664], ["Si", 0.3333, 0.5, 0.1664], ["Si", 0.5, 0.8333, 0.1664], ["Si", 0.5, 0.3333, 0.1664], ["Si", 0.6667, 0.6667, 0.1664], ["Si", 0.8333, 0.0, 0.1664], ["Si", 0.6667, 0.1667, 0.1664], ["Si", 0.8333, 0.5, 0.1664], ["Si", 0.0, 0.8333, 0.1664], ["Si", 0.0, 0.3333, 0.1664], ["C", 1.0, 0.5, 0.1801], ["C", 0.1667, 0.8333, 0.1801], ["C", 0.0, 0.0, 0.1801], ["C", 0.1667, 0.3333, 0.1801], ["C", 0.3333, 0.6667, 0.1801], ["C", 0.3333, 0.1667, 0.1801], ["C", 0.5, 0.5, 0.1801], ["C", 0.6667, 0.8333, 0.1801], ["C", 0.5, 1.0, 0.1801], ["C", 0.6667, 0.3333, 0.1801], ["C", 0.8333, 0.6667, 0.1801], ["C", 0.8333, 0.1667, 0.1801], ["Si", 1.0, 0.5, 0.2218], ["Si", 0.1667, 0.8333, 0.2218], ["Si", 0.0, 0.0, 0.2218], ["Si", 0.1667, 0.3333, 0.2218], ["Si", 0.3333, 0.6667, 0.2218], ["Si", 0.3333, 0.1667, 0.2218], ["Si", 0.5, 0.5, 0.2218], ["Si", 0.6667, 0.8333, 0.2218], ["Si", 0.5, 1.0, 0.2218], ["Si", 0.6667, 0.3333, 0.2218], ["Si", 0.8333, 0.6667, 0.2218], ["Si", 0.8333, 0.1667, 0.2218], ["C", 0.1667, 0.6667, 0.2357], ["C", 0.3333, 0.0, 0.2357], ["C", 0.1667, 0.1667, 0.2357], ["C", 0.3333, 0.5, 0.2357], ["C", 0.5, 0.8333, 0.2357], ["C", 0.5, 0.3333, 0.2357], ["C", 0.6667, 0.6667, 0.2357], ["C", 0.8333, 0.0, 0.2357], ["C", 0.6667, 0.1667, 0.2357], ["C", 0.8333, 0.5, 0.2357], ["C", 0.0, 0.8333, 0.2357], ["C", 0.0, 0.3333, 0.2357], ["H", 0.1667, 0.6667, 0.2592], ["H", 0.3333, 0.0, 0.2592], ["H", 0.1667, 0.1667, 0.2592], ["H", 0.3333, 0.5, 0.2592], ["H", 0.5, 0.8333, 0.2592], ["H", 0.5, 0.3333, 0.2592], ["H", 0.6667, 0.6667, 0.2592], ["H", 0.8333, 0.0, 0.2592], ["H", 0.6667, 0.1667, 0.2592], ["H", 0.8333, 0.5, 0.2592], ["H", 0.0, 0.8333, 0.2592], ["H", 0.0, 0.3333, 0.2592], ["O", 0.0489, 0.6744, 0.8652], ["Si", 0.4884, 0.9893, 0.7611], ["Si", 0.6497, 0.1569, 0.9531], ["Si", 0.4934, 0.4922, 0.9288], ["Lu", 0.4033, 0.9416, 0.697], ["Lu", 0.6379, 0.9165, 0.822], ["O", 0.0024, 0.0072, 0.9645], ["Lu", 0.8447, 0.1453, 0.755], ["O", 0.1657, 0.8073, 0.9643], ["O", 0.1874, 0.2278, 0.6855], ["O", 0.4337, 0.1668, 0.8148], ["Si", 0.487, 0.679, 0.6576], ["Si", 0.063, 0.8138, 0.8501], ["O", 0.5651, 0.1476, 0.923], ["O", 0.0756, 0.1837, 0.7404], ["O", 0.8258, 0.1515, 0.6393], ["O", 0.5846, 0.4961, 0.7776], ["O", 0.1938, 0.0674, 0.7724], ["O", 0.3652, 0.3307, 0.727], ["O", 0.8068, 0.1616, 0.9613], ["Si", 0.2017, 0.3004, 0.7177], ["O", 0.4863, 0.496, 0.9645], ["O", 0.9827, 0.4151, 0.8827], ["O", 0.1809, 0.4372, 0.7185], ["O", 0.6483, 0.7586, 0.8528], ["O", 0.4316, 0.5587, 0.6841], ["O", 0.5207, 0.8159, 0.6813], ["O", 0.1498, 0.6543, 0.9159], ["O", 0.5097, 0.353, 0.9202], ["O", 0.3211, 0.1905, 0.6382], ["Lu", 0.4528, 0.3696, 0.6773], ["O", 0.9679, 0.666, 0.6833], ["O", 0.6754, 0.4958, 0.6863], ["Lu", 0.864, 0.9292, 0.8711], ["O", 0.8277, 0.7006, 0.9624], ["O", 0.033, 0.5364, 0.6414], ["Lu", 0.829, 0.2927, 0.851], ["O", 0.0867, 0.9377, 0.8744], ["O", 0.499, 0.5242, 0.6377], ["O", 0.9556, 0.1045, 0.7896], ["O", 0.5047, 0.1323, 0.7455], ["O", 0.8381, 0.9069, 0.9175], ["O", 0.6349, 0.0167, 0.7776], ["Si", 0.7878, 0.8244, 0.7238], ["O", 0.6432, 0.6418, 0.9199], ["Si", 0.2818, 0.4848, 0.7931], ["Si", 0.4884, 0.2672, 0.8473], ["O", 0.8043, 0.0718, 0.8495], ["O", 0.4299, 0.859, 0.7371], ["Si", 0.8081, 0.6412, 0.675], ["O", 0.2042, 0.9356, 0.7086], ["O", 0.1632, 0.8237, 0.6417], ["O", 0.817, 0.6617, 0.6393], ["O", 0.0271, 0.6441, 0.7718], ["O", 0.8016, 0.7838, 0.6887], ["O", 0.3854, 0.5467, 0.8203], ["Lu", 0.1114, 0.8496, 0.7523], ["O", 0.9072, 0.7829, 0.8378], ["O", 0.4653, 0.9427, 0.834], ["Si", 0.1621, 0.6622, 0.9506], ["O", 0.6692, 0.8256, 0.964], ["O", 0.3687, 0.4838, 0.9087], ["Si", 0.2037, 0.1018, 0.8862], ["O", 0.3261, 0.1954, 0.8621], ["Si", 0.5683, 0.6335, 0.7677], ["Lu", 0.7503, 0.9842, 0.6721], ["Si", 0.5873, 0.1672, 0.6611], ["Lu", 0.3596, 0.6411, 0.7182], ["Si", 0.4356, 0.1877, 0.9306], ["O", 0.8839, 0.4361, 0.8147], ["O", 0.0879, 0.1521, 0.8937], ["Lu", 0.9992, 0.1533, 0.936], ["O", 0.1468, 0.3158, 0.9631], ["O", 0.526, 0.0074, 0.9677], ["Lu", 0.1697, 0.0351, 0.6708], ["O", 0.6599, 0.1167, 0.6859], ["O", 0.4502, 0.1566, 0.6796], ["O", 0.6222, 0.7019, 0.7347], ["O", 0.6558, 0.7567, 0.7921], ["O", 0.2475, 0.3159, 0.7861], ["O", 0.6752, 0.3101, 0.9665], ["O", 0.194, 0.8998, 0.8272], ["Si", 0.9797, 0.4839, 0.7843], ["O", 0.2902, 0.0798, 0.9127], ["O", 0.5069, 0.0207, 0.639], ["Si", 0.7547, 0.7746, 0.9413], ["Si", 0.3613, 0.9839, 0.8172], ["O", 0.6434, 0.8048, 0.6381], ["Lu", 0.6977, 0.6227, 0.8225], ["Si", 0.1124, 0.5821, 0.8829], ["O", 0.9097, 0.829, 0.744], ["Si", 0.1098, 0.1573, 0.775], ["O", 0.2594, 0.6158, 0.8675], ["O", 0.6584, 0.3102, 0.6399], ["O", 0.9931, 0.9939, 0.6409], ["O", 0.1356, 0.4879, 0.792], ["O", 0.3508, 0.6635, 0.6373], ["O", 0.7943, 0.9795, 0.7189], ["Lu", 0.4299, 0.2635, 0.7667], ["O", 0.3706, 0.168, 0.9639], ["O", 0.307, 0.6653, 0.9643], ["O", 0.2314, 0.706, 0.6866], ["O", 0.5406, 0.4375, 0.8446], ["Lu", 0.4268, 0.5764, 0.8665], ["O", 0.6168, 0.2471, 0.8594], ["O", 0.3466, 0.9298, 0.7828], ["Si", 0.102, 0.675, 0.6647], ["O", 0.8967, 0.3536, 0.7606], ["O", 0.3935, 0.5833, 0.7649], ["O", 0.019, 0.5207, 0.9647]]}, "definitions": "The barrier for holes is the channel's valence edge less the insulator's, and that for electrons is the insulator's conduction edge less the channel's. By our own rule, the glass's valence edge passes over one filled level for every 20 anions, which in oxides usually puts it 0.2 to 0.7 eV under the highest, and with nitrogen can put it further. Its conduction edge passes over up to as many empty levels that are spread over fewer than ten atoms.", "notes_on_the_results": {"known_limit": "Against 12 measured cases on GaN and SiC, ten of this method's conduction edges were within about 0.8 eV, as often high as low. MgO's was about 3 eV too low, and that of an oxide of Al and Ti 1.5 eV too high. So a change in the barrier for electrons between insulators was no better than predicting none. "}, "run_times": ["r²SCAN and HSE06 on the channel's crystal (8 atoms): 8 s on 16 vCPUs (Intel Xeon).", "melt, quench and vibrations of the glass with PET-MAD, 6 runs (112 atoms): 2,171 to 2,714 s each on 4 vCPUs (AMD EPYC).", "r²SCAN relaxation of the glass in the DFT code, 6 runs (112 atoms): 118 to 541 s each on 16 vCPUs (AMD EPYC, Intel Xeon).", "levels of the glass in the DFT code, once with HSE06 and twice with dielectric-dependent PBE0, 6 runs (112 atoms): 405 to 1,145 s each on 16 vCPUs (AMD EPYC, Intel Xeon).", "melt and quench of the insulator on the channel with PET-MAD, 10 runs (278 atoms): 935 to 1,699 s each on 16 vCPUs (AMD EPYC, Intel Xeon).", "r²SCAN relaxation of the stack in the DFT code, 10 runs (374 atoms): 175 to 424 s each on 16 vCPUs (AMD EPYC, Intel Xeon)."]}